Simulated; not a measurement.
{"formula": "Sc2PdAl", "space_group": "Fm-3m", "property": "Bader charges", "method": {"name": "r²SCAN, with Bader's analysis of the density", "program": "our DFT code", "known_error": "In our tests on over 100 crystals, our DFT code's and VASP's mean charges of an element differed by 0.01 e in the median, and by about 0.3 e at most, in perchlorates, where our DFT code's match a calculation with all the electrons."}, "notes": ["A Bader charge is not an oxidation state: in a salt it's usually smaller, and in an alloy it also counts how the atoms share the space.", "Our own script averages the atoms' charges, and gives any maximum of the density on a bond between two like atoms of a non-metal or metalloid to those atoms.", "Electrons between the atoms, as in an electride, count as an atom's unless the density has a maximum there."], "caution": "The crystal's structure or ground state is in some doubt; see the notes after the results.", "values": {"mean_charges_e": {"Sc": 1.5, "Pd": -1.88, "Al": -1.12}, "mean_basin_volumes_Å3": {"Sc": 11.7, "Pd": 27.5, "Al": 24.5}}, "structure": {"cell": {"a": 6.705}, "sites": [["Sc", "8c", 0.25, 0.25, 0.25], ["Pd", "4a", 0, 0, 0], ["Al", "4b", 0.5, 0.5, 0.5]], "relaxed_in": "r²SCAN", "starting_structure": "a calculated one from the Alexandria database"}, "ground_state": {"method": "r²SCAN", "program": "our DFT code", "energy_above_hull_meV_per_atom": 69, "magnetic_order": "none"}, "notes_on_the_results": {"notes": ["The remaining notes are on the crystal's structure and ground state.", "Another structure of this formula, one from Alexandria in space group P4/mmm, lies 49 meV per atom below the crystal."]}, "run_times": {"this_property": ["Our DFT code, r²SCAN single point with Bader charges (4 atoms, 14×14×14 k-mesh): 10 s on 4 vCPUs (Intel Xeon)."]}}